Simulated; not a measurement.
{"formula": "ScRuSi", "space_group": "Pnma", "property": "relaxed structure and formation energy", "method": {"name": "r²SCAN", "program": "dft", "known_error": "On alloys and other crystals with few anions or none in our tests, it missed measured formation enthalpies by 0.05 eV per atom and volumes by 1.5% on average. Its competing phases and elements may have used one too. Put on one zero, their energies agreed within 0.13 meV per atom in nine of ten, but about one magnetic run in fifty ended in another state."}, "notes": ["A learned potential took the relaxation's first steps, and DFT finished it. No distortion of lower symmetry was looked for, except any that an order of spins or orbitals brings, so the crystal may be unstable against one.", "The hull is built from a list of measured and predicted phases of these elements, in the same method. Most of those were relaxed by a learned potential and then loosely by DFT, which in a few left the potential's cell as it was.", "In our tests the cohesive energies of 22 transition metals missed by 0.4 eV per atom on average, and a compound carries its elements' errors in proportion.", "The states at the Fermi level are averaged over about 0.1 eV.", "The formation energy is relative to hcp Sc (ferromagnetic in r²SCAN, unlike the real metal; the moments lower it by about 40 meV per atom), hcp Ru and diamond Si.", "A real form can lie above another if it is made at high pressure or temperature. DFT can also misrank two forms, as r²SCAN puts rutile above anatase, and hcp Co above bcc."], "values": {"formation_energy_eV_per_atom": -0.937, "energy_above_hull_meV_per_atom": 32, "cohesive_energy_eV_per_atom": 5.93, "band_gap_eV": 0.0, "states_at_fermi_level_per_eV_per_atom": 0.81, "unenhanced_sommerfeld_coefficient_mJ_per_K2_per_mol_of_atoms": 1.91, "density_g_per_cm3": 6.04, "volume_Å3_per_atom": 15.95, "magnetic_order": "none", "dimensions_of_bonding": 3, "is_polar": false, "nearest_neighbours_Å": {"Ru–Si": 2.42, "Sc–Ru": 2.81}, "neighbours": {"Sc": "6 Ru (4 at 2.81 to 2.88 and 2 at 3.25 Å), 6 Si at 2.87 to 3.21 Å and 4 Sc (2 at 3.33 and 2 at 3.44 Å)", "Ru": "4 Si (3 at 2.42 and 1 at 2.45 Å), 6 Sc (4 at 2.81 to 2.88 and 2 at 3.25 Å) and 2 Ru at 3.06 Å", "Si": "4 Ru (3 at 2.42 and 1 at 2.45 Å) and 6 Sc at 2.87 to 3.21 Å"}, "shortest_distances_of_other_pairs_Å": {"Si–Si": 3.74}, "lowest_mixture_of_other_formulas": [{"formula": "Sc3Ru2Si3", "space_group": "Cmcm", "share_of_atoms": 0.667, "formation_energy_eV_per_atom": -0.944, "structure_is_by_analogy": true}, {"formula": "Sc2Ru5Si3", "space_group": "P4/mbm", "share_of_atoms": 0.278, "formation_energy_eV_per_atom": -0.788, "structure_is_by_analogy": true}, {"formula": "ScRu", "space_group": "Pm-3m", "share_of_atoms": 0.056, "formation_energy_eV_per_atom": -0.559, "structure_is_from": "the Materials Project"}], "energy_above_that_mixture_meV_per_atom": -57}, "measured": ["The measured Debye temperature is about 388 K, from the low-temperature heat capacity, on a polycrystal (Ruan et al., arXiv:1711.05474, 2017).", "The measured superconducting critical temperature is 2.35 K, with a transition spread from 2.0 to 2.9 K, from the heat capacity's jump, on a polycrystal (Ruan et al., arXiv:1711.05474, 2017).", "The measured Sommerfeld coefficient is 12.08 mJ/K² per mole of formula units, from 1.8 to 6 K, from the heat capacity, on a polycrystal (Ruan et al., arXiv:1711.05474, 2017).", "Measured: Sommerfeld coefficient 4.03 mJ/(K² mol of atoms) (from 1.8 to 6 K, from the heat capacity, on a polycrystal)."], "structure": {"cell": {"a": 6.65, "b": 4.157, "c": 6.924}, "sites": [["Sc", "4c", 0.0079, 0.25, 0.1875], ["Ru", "4c", 0.3433, 0.25, 0.9387], ["Si", "4c", 0.2036, 0.25, 0.611]], "relaxed_in": "r²SCAN", "before_relaxation": {"source": "a calculated one from the Materials Project", "space_group": "Pnma", "cell": {"a": 6.66, "b": 4.159, "c": 6.935}, "sites": [["Sc", "4c", 0.0076, 0.25, 0.1871], ["Ru", "4c", 0.3431, 0.25, 0.9384], ["Si", "4c", 0.2033, 0.25, 0.6112]]}}, "notes_on_the_results": {"notes": ["The crystal lies 32 meV per atom above another structure of this formula, one from the Materials Project in space group P-62m. That structure has a formation energy of −0.969 eV per atom and 15.3 Å³ per atom, and is listed with 9 atoms in its primitive cell. On its own mesh of k-points, that structure's gap is zero in r²SCAN. The Materials Project or the COD lists a sample in that space group.", "The relaxed crystal is itself among the listed phases, one from the Materials Project, and the Materials Project or the COD lists a sample in its space group.", "No lower state came from starting with parallel or opposed spins."]}, "run_times": {"relaxation_and_ground_state": ["r²SCAN single point, 13 runs (12 atoms): from 11 s (168 k-points, light settings) to 33 s (168 k-points, spin-polarised, light settings) on 4 vCPUs (AMD EPYC), summing to 5.0 min.", "r²SCAN single point, 5 runs (spin-polarised, light settings): from 8 s (12 atoms, 168 k-points) to 23 s (24 atoms, 96 k-points) on 16 vCPUs (AMD EPYC), summing to 70 s.", "r²SCAN relaxation (12 atoms, 192 k-points, 6 steps): 13 s on 16 vCPUs (AMD EPYC).", "r²SCAN single point with band energies (12 atoms, 224 k-points, bands at 222 k-points): 14 s on 16 vCPUs (AMD EPYC).", "Together these used 46 vCPU-minutes."]}}